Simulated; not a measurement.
{"material": "amorphous Hf₈₀Y₁₁Mg₉ oxide", "nominal_atomic_percent": {"Hf": 28.02, "Mg": 3.15, "O": 64.97, "Y": 3.85}, "how_its_cells_were_made": "The learned potential PET-MAD-S 1.6 cooled 6 melts of about 100 atoms (starting temperature 4400 to 4500 K) at 96 to 99 K/ps, with its pressure corrected to DFT's, to 45% of their starting temperature, and then to 300 K in a few ps. VASP, in r²SCAN+rVV10 without spin, then relaxed each glass's atoms and volume at 0 K. Springs kept the hot anions from pairing. So fast a quench leaves more disorder than a real glass has, and the composition may really crystallise or unmix.", "cell": "Number 6 of 6. One cell's values scatter about the glass's.", "atoms_in_the_cell": {"Hf": 28, "Mg": 3, "O": 65, "Y": 4}, "structure": {"method": "A learned potential's quench, last relaxed in r²SCAN+rVV10 by our DFT code.", "cubic_cell_side_angstrom": 10.746, "positions_angstrom": {"Hf": [[0.46, 1.29, 8.83], [7.36, 2.08, 2.9], [6.31, 9.37, 0.48], [3.18, 7.17, 0.87], [8.75, 9.36, 3.5], [6.32, 0.32, 8.12], [5.86, 8.58, 6.02], [1.12, 3.56, 3.71], [0.41, 6.46, 8.89], [5.53, 6.7, 9.17], [3.16, 9.1, 8.98], [7.06, 4.59, 5.1], [5.39, 1.76, 0.12], [2.56, 8.2, 3.99], [2.24, 1.99, 1.0], [0.67, 3.85, 6.67], [6.18, 5.09, 1.32], [8.82, 9.14, 8.55], [9.94, 6.6, 5.58], [3.48, 0.36, 6.29], [4.42, 0.14, 3.2], [0.54, 9.1, 0.88], [9.16, 1.33, 5.72], [8.41, 6.7, 0.1], [4.14, 3.34, 4.15], [5.56, 3.37, 7.66], [0.64, 9.35, 6.62], [10.03, 3.78, 0.87]], "Mg": [[0.93, 0.33, 3.78], [10.65, 6.57, 2.5], [5.75, 7.68, 3.07]], "O": [[10.43, 10.19, 2.29], [4.54, 4.86, 8.37], [8.17, 3.04, 4.56], [7.51, 1.33, 6.84], [1.25, 7.48, 5.43], [5.06, 4.24, 5.79], [1.29, 0.67, 10.6], [7.24, 9.46, 7.24], [5.12, 10.68, 9.93], [6.32, 3.13, 1.28], [8.05, 6.17, 5.22], [3.2, 1.55, 4.66], [10.17, 10.32, 5.03], [2.93, 3.64, 2.63], [7.67, 10.58, 9.6], [3.62, 7.3, 8.39], [4.73, 1.61, 7.27], [2.08, 10.64, 7.84], [7.13, 8.06, 9.74], [5.87, 4.75, 3.37], [9.92, 2.6, 7.33], [6.66, 7.09, 1.39], [0.21, 4.7, 2.35], [9.35, 7.31, 9.11], [2.61, 10.0, 2.99], [6.94, 5.36, 9.91], [3.72, 2.65, 10.31], [0.98, 1.89, 2.55], [5.51, 1.92, 3.7], [3.9, 7.08, 2.72], [2.1, 9.88, 5.35], [8.09, 9.27, 1.58], [4.88, 10.22, 5.09], [9.76, 7.64, 3.82], [4.68, 8.15, 10.46], [0.31, 2.24, 5.12], [6.78, 0.67, 1.31], [1.77, 5.32, 7.77], [1.74, 6.24, 10.44], [7.26, 4.16, 7.07], [4.64, 9.73, 7.52], [9.71, 8.2, 6.81], [5.86, 6.92, 7.19], [4.01, 1.18, 1.55], [10.07, 5.31, 7.4], [8.32, 5.06, 1.41], [7.01, 8.54, 4.36], [2.48, 4.12, 5.28], [1.52, 7.65, 2.27], [1.67, 2.69, 8.11], [10.1, 10.72, 7.63], [4.43, 5.59, 0.25], [10.11, 7.46, 0.88], [10.1, 9.74, 10.12], [8.11, 0.53, 3.94], [4.18, 7.62, 5.18], [5.27, 9.39, 2.22], [9.82, 5.1, 10.06], [9.71, 2.23, 9.98], [1.23, 8.27, 8.33], [2.38, 8.94, 0.09], [6.5, 2.37, 9.18], [0.06, 4.9, 4.94], [1.2, 3.46, 0.16], [9.03, 2.33, 1.82]], "Y": [[8.63, 3.8, 8.67], [2.74, 4.41, 9.63], [8.96, 0.5, 0.59], [3.58, 5.99, 6.57]]}}, "density": {"method": "The volume that VASP's r²SCAN+rVV10 gave after the learned potential's quench.", "known_error": "It was 4% from the measured density (root mean square) in 45 oxide glasses and dense films.", "g_per_cm3": 8.65}, "thermal_conductivity": {"method": "Calculated by the harmonic theory of Allen and Feldman, in r²SCAN+rVV10 without spin, by our plane-wave PAW DFT code. That relaxed the cell's atoms again at its volume, to 0.003 eV/Å, and found its force constants by perturbation theory, at 500 eV and Γ. They were interpolated to 4×4×4 wavevectors, with the long-ranged forces of the Born charges. A mode's diffusivity sums its couplings to the others by the heat flux, and we gave that sum's delta function a Gaussian's standard deviation of 1.1 meV, which is four spacings of the lower half of the modes. The modes have Bose–Einstein statistics, and the structure is frozen at every temperature. Anharmonicity, the long free paths of sound waves, any electrons' heat and a film's interfaces are left out.", "known_error": "It usually reads low, and it failed its check on films. For about 55 bulk oxide glasses at room temperature, it gave a median 0.8 of the measured value, and 0.65 to 1.1 for eight in ten. About a quarter of those were measured as diffusivities, which we multiplied by our own heat capacities. For 19 oxide and nitride films the median was 0.8 too, but that range was 0.5 to 1.6, and it predicted the changes between one laboratory's films no better than assuming none. In–Zn and In–Ga–Zn oxides read 0.45 to 0.75, and no oxide of Hf or Zr could be checked. Other temperatures are nearly unchecked, and the cold values can be much lower still, as Si₃N₄'s was at 100 K.", "at_300_k_w_per_m_k": 0.827, "along_x_y_and_z_at_300_k_w_per_m_k": [0.838, 0.792, 0.852], "by_temperature_w_per_m_k": {"100 K": 0.408, "150 K": 0.566, "200 K": 0.683, "250 K": 0.768, "300 K": 0.827, "400 K": 0.901, "500 K": 0.941, "600 K": 0.965}}, "dielectric_response": {"method": "Perturbation theory in r²SCAN+rVV10 by our DFT code, on a shifted 2×2×2 mesh, with the ions' part from the harmonic modes at Γ. One soft mode can dominate that part in a cell.", "known_error": "These weren't themselves checked against measurements. In 356 oxide cells both constants were a median 2% above those of a method in VASP, whose static constant erred by about 25% against measured oxides. That one was 1.6 to 1.8 times too high for five of nine films with much La or Zr, and only 0.4 to 0.6 of the four highest measured constants, those of Nb₂O₅, SrTa₂O₆, LaLuO₃ and a bismuth borate.", "electronic_dielectric_constant": 4.23, "static_dielectric_constant": 20.1, "mean_born_charges_e": {"Hf": 4.95, "Mg": 2.19, "O": -2.47, "Y": 3.87}}, "run_times": ["r²SCAN+rVV10 relaxation, perturbation theory with a field and Allen–Feldman sums in our DFT code (100 atoms): 815 s on 16 vCPUs (AMD EPYC)."]}